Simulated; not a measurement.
{"formula": "C28H18N4O2", "space_group": "P-1", "property": "refractive index and optical absorption", "method": {"name": "r²SCAN+rVV10 by independent particles, moved to HSE06's gap, without excitons, local fields, phonons or spin–orbit coupling", "program": "dft", "known_error": "In our tests on three crystals of molecules or rare-gas atoms the refractive index was 6 to 9% too high, partly because their relaxed cells are denser than the measured ones."}, "notes": ["Local fields, which are strong in a molecule or a molecular ion, would lower the index most along its bonds, and can halve the birefringence, though they hardly changed a carbonate's.", "The onsets rest on HSE06's gap, which is too narrow in such crystals, and leave out excitons, which lower a real edge and so take back much of that error, or reverse it. In our two tests, that gap lay 0.3 and 0.4 eV above the measured edge of absorption.", "Coordinates of k are in the reciprocal axes of the conventional cell."], "caution": "The crystal's structure or ground state is in some doubt; see the notes after the results.", "structure": {"cell": {"a": 6.43, "b": 9.86, "c": 9.654, "alpha": 111.17, "beta": 97.14, "gamma": 106.05}, "sites": [["C", "2i", 0.0301, 0.1584, 0.0618], ["C", "2i", 0.0429, 0.3178, 0.1102], ["C", "2i", 0.1233, 0.9426, 0.8936], ["C", "2i", 0.1494, 0.0992, 0.9579], ["C", "2i", 0.149, 0.7407, 0.6544], ["C", "2i", 0.1979, 0.5895, 0.1708], ["C", "2i", 0.2248, 0.4435, 0.1373], ["C", "2i", 0.2456, 0.8859, 0.78], ["C", "2i", 0.2278, 0.177, 0.5636], ["C", "2i", 0.265, 0.687, 0.5484], ["C", "2i", 0.444, 0.4404, 0.1372], ["C", "2i", 0.4215, 0.0734, 0.3174], ["C", "2i", 0.4616, 0.9774, 0.7903], ["C", "2i", 0.4814, 0.7795, 0.5617], ["H", "2i", -0.0243, 0.6723, 0.6356], ["H", "2i", 0.1099, 0.6583, 0.8754], ["H", "2i", 0.0892, 0.1249, 0.4614], ["H", "2i", 0.1875, 0.5761, 0.4508], ["H", "2i", 0.1776, 0.2466, 0.6606], ["H", "2i", 0.2548, 0.176, 0.9179], ["H", "2i", 0.2733, 0.0862, 0.5854], ["H", "2i", 0.2569, -0.0031, 0.3055], ["H", "2i", 0.4578, 0.9093, 0.1151], ["O", "2i", 0.4174, 0.2817, 0.5477], ["N", "2i", 0.1692, 0.7062, 0.1979], ["N", "2i", 0.376, 0.5596, 0.8625]], "relaxed_in": "r²SCAN+rVV10", "starting_structure": "a measured one from the Crystallography Open Database"}, "values": {"refractive_index_at_long_wavelengths": 1.94, "electronic_permittivity": 3.83, "refractive_index_at_589_nm": 2.66, "refractive_index_at_589_nm_by_polarisation": {"at 45° from c": 1.65, "at 44° from b": 2.37, "at 49° from a": 3.95}, "birefringence_at_long_wavelengths": 0.56, "birefringence_at_589_nm": 2.301, "abbe_number": null, "onset_of_direct_absorption_at_1_per_μm_eV": 2.09, "onset_above_band_gap_eV": 0.12, "onset_of_direct_absorption_at_10_per_μm_eV": 2.12, "direct_absorption_at_589_nm_per_μm": 6.6, "efficiency_of_an_ideal_solar_cell_0.5_μm_thick_by_direct_absorption_percent": 16.4}, "ground_state": {"method": "r²SCAN+rVV10", "program": "dft", "energy_above_hull_meV_per_atom": 307, "magnetic_order": "none"}, "notes_on_the_results": {"notes": ["Every transition is moved up by 0.61 eV, which makes the least direct gap 2.09 eV, as in HSE06. The band gap in HSE06 is 1.97 eV, and without phonons nothing is absorbed between the two.", "The transition across r²SCAN+rVV10's least direct gap, at a point near k = (−0.26, 0.41, 0.36), is weak: its Kane energy 2|p|²/m is 0.29 eV, as a mean over polarisations. The first transition at that point whose mean Kane energy is 1 eV or more lies 1.12 eV higher. But absorption is strong just above that gap, so the transition across the least direct gap doesn't describe the edge.", "Some polarisation reaches 1 per μm at 2.09 eV, but from 2.83 to 3.10 eV none does, and only at 3.37 eV do they all. The first polarisation lies at 52° from c and the last at 26° from c, 72° apart. In between, the strongest absorption falls back to 0.26 per μm, at 3.06 eV.", "Up to 9 eV, the mean ε₂, smoothed by 0.1 eV, has 6 peaks, of which the lowest in energy and the most prominent are 2.4 at 2.2 eV, 5.0 at 3.3 eV, 6.1 at 3.8 eV and 2.7 at 6.2 eV.", "Light of 589 nm lies above the direct gap, so the index there is the real part of a complex one, which we haven't tested and which can change fast with the wavelength. The mean index doesn't rise from 656 nm to 486, where it is 2.17 and 1.87, so it has no Abbe number.", "The mean indices, the absorption, its onsets and the efficiency are from n and k averaged over the three principal polarisations, whose permittivities are the eigenvalues of the complex tensor. The electronic permittivity is the mean of those eigenvalues in the static limit, and so needn't be the mean index squared. At 589 nm the three polarisations have indices of 1.65, 2.37 and 3.95, and coefficients 4πk/λ of 0.40, 0.85 and 18 per μm. The onsets that are given for single polarisations are for linear ones, which needn't be these. Where the polarisations differ much, a real film or powder can be far from their mean, depending on its grains' size and orientation.", "Sunlight (AM1.5G) offers 15.3 mA/cm² above the band gap of 1.97 eV, of which a film 500 nm thick on a mirror, with no reflection at its front, absorbs 10.8 by direct transitions. With only the radiative loss of a perfect absorber with that gap, a film's efficiency would be 16.4%.", "The remaining notes are on the crystal's structure and ground state.", "Its volume ends 8% smaller and its cell's c ends 7% shorter than in the measured structure from which it began. The calculation leaves out thermal and zero-point expansion.", "In our tests on crystals of molecules, so narrow a gap in r²SCAN+rVV10 was typically 25 to 40% narrower than HSE06's, which may itself be too narrow."]}, "run_times": {"this_property": ["HSE06 single point with band energies (52 atoms, 24 k-points, bands at 6 k-points): 27 s on 32 vCPUs (AMD EPYC).", "r²SCAN+rVV10 single point with independent-particle optics (52 atoms, 45 k-points, 209 bands, k·p interpolation between the k-points): 29 s on 16 vCPUs (AMD EPYC).", "r²SCAN+rVV10 single point with independent-particle optics (52 atoms, 45 k-points, 1 k-point for the optics, 63 empty bands): 35 s on 16 vCPUs (AMD EPYC).", "Together these used 31 vCPU-minutes."]}}